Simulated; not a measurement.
{"formula": "Mn2ScInO6", "space_group": "R3", "property": "magnetic ground state among collinear orders", "method": {"name": "r²SCAN+U (U = 1.7 eV on Mn)", "program": "dft", "known_error": "On oxides and halides with a U in our tests, it told rightly whether a magnet has a net moment or is an antiferromagnet in 158 of 184, missed measured ordered moments by 0.3 μB on average, and gave an order to 10 of 11 that really have none. Its competing phases and elements may have used one too. Put on one zero, their energies agreed within 0.13 meV per atom in nine of ten, but about one magnetic run in fifty ended in another state."}, "notes": ["The moments are spins alone, and a site's is that within a sphere whose radius is about 0.4 of its atom's shortest bond.", "A label such as Mn1 counts that element's sites, in the structure's order.", "In our tests on oxides, the gap in r²SCAN with a U missed measured ones by 0.5 eV on average, and was about as often too wide as too narrow."], "caution": "Some of these results are doubtful; see the notes after them.", "structure": {"cell": {"a": 5.246, "c": 14.067}, "sites": [["Mn", "3a", 0, 0, 0], ["Mn", "3a", 0, 0, 0.4871], ["Sc", "3a", 0, 0, 0.6983], ["In", "3a", 0, 0, 0.2081], ["O", "9b", 0.0086, 0.2935, 0.0876], ["O", "9b", 0.0046, 0.6251, 0.2627]], "relaxed_in": "r²SCAN+U (U = 1.7 eV on Mn)", "starting_structure": "a calculated one from the Alexandria database"}, "values": {"magnetic_order": "ferromagnetic", "kind_of_order_is_decided_in_this_method": true, "net_moment_μB_per_formula_unit": 8.0, "magnetisation_T": 0.83, "site_moments_μB": {"Mn1": 2.96, "Mn2": 4.02}, "list_of_orders": [{"order": "parallel spins", "energy_meV_per_magnetic_atom": 0}, {"order": "spins opposed in 1/6 of the Mn1–Mn2 pairs at 3.72 Å and 1/6 at 3.94 Å", "energy_meV_per_magnetic_atom": 14.2}, {"order": "spins opposed in 1/3 of the Mn1–Mn2 pairs at 3.72 Å and 1/3 at 3.94 Å", "energy_meV_per_magnetic_atom": 31}, {"order": "spins opposed in all of the Mn1–Mn2 pairs at 3.72 Å and none at 3.94 Å", "energy_meV_per_magnetic_atom": 35}, {"order": "spins opposed in none of the Mn1–Mn2 pairs at 3.72 Å and all at 3.94 Å", "energy_meV_per_magnetic_atom": 50}]}, "ground_state": {"method": "r²SCAN+U", "program": "dft", "energy_above_hull_meV_per_atom": 59}, "notes_on_the_results": {"notes": ["By their coarse meshes of k-points, the list's energies can be several meV off.", "The pairs that O bridges at over 140° are Mn–O–Mn at 3.94 Å (142°).", "This is the lowest state found from nine collinear starts. The list's distances and energies, per Mn, are from rougher runs with fewer k-points, on the structure relaxed from parallel spins. An order that turns over less often, as with two layers up and two down, or unevenly, as with one spin in four, lies closer to parallel spins, at +14.2 meV per Mn in the rougher runs, but isn't counted as the best other state. The list leaves out further states, from +38 up."]}}